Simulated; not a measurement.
{"formula": "LiMg2Rh", "space_group": "Fm-3m", "property": "optical response and colour of a metal", "method": {"name": "r²SCAN", "program": "dft", "known_error": "In our tests on 21 metals, its reflectance near 633 nm missed the measured one by 4 percentage points in the median, but by 19 to 28 in copper, TiN and AuAl₂, and in an earlier test by 38 in VN."}, "notes": ["The spectrum is that of independent particles, without local fields or spin–orbit coupling. The free electrons' damping isn't calculated, but taken as 0.1 eV. The transitions between bands are smeared by 0.1 eV, and their lifetimes, which would smooth peaks and dips, are left out.", "A reflectance is a flat surface's at normal incidence, and the colour is that of its mirror reflection in daylight. They and ε are means over polarisations. The film is free-standing and has that mean ε, and the sunlight is AM1.5G. The sphere is far smaller than the wavelength, and a value for a range is a mean over photon energy. The dip is the lowest clear local minimum from 390 to 750 nm, and its place is only rough.", "The lowest plasmon is taken as the first energy at which ε₁ rises through zero with an ε₂ under 2, or under 5 if that zero is sharp. The strongest peak of energy loss can lie far higher."], "structure": {"cell": {"a": 6.341}, "sites": [["Li", "4a", 0, 0, 0], ["Mg", "8c", 0.25, 0.25, 0.25], ["Rh", "4b", 0.5, 0.5, 0.5]], "relaxed_in": "r²SCAN", "starting_structure": "a calculated one from the Open Quantum Materials Database"}, "values": {"unscreened_plasma_energy_of_free_electrons_eV": 6.05, "lowest_plasmon_eV": 5.83, "interband_onset_eV": null, "reflectance_percent": {"450 nm": 54, "550 nm": 67, "633 nm": 70, "650 nm": 70}, "permittivity_at_633_nm": {"ε1": -13, "ε2": 14}, "dip_in_reflectance": {"wavelength_nm": 430, "reflectance_percent": 51}, "interband_ε2": {"0.5 eV": 63, "0.75 eV": 39, "1 eV": 22, "1.25 eV": 20, "1.5 eV": 16, "2 eV": 13, "3 eV": 9.0, "5 eV": 2.3}, "plasmonic_quality_−ε1/ε2_at_633_nm": 0.92, "colour_CIELAB": {"L*": 86, "a*": -2, "b*": 10, "C*": 10}, "sunlight_absorbed_by_an_opaque_piece_percent": 29, "daylight_through_a_10_nm_film_percent": 34, "absorption_of_a_small_sphere_in_water_um2_per_um3": {"400 to 700 nm": 24, "700 to 1350 nm": 4.9}, "mean_interband_ε2_from_800_to_2500_nm": 30}, "ground_state": {"method": "r²SCAN", "program": "dft", "energy_above_hull_meV_per_atom": 0, "magnetic_order": "none"}, "notes_on_the_results": {"notes": ["With the transitions between bands, the lowest plasmon lies at 5.83 eV, where the mean ε₁ rises through zero and ε₂, with the free electrons' part, is 1.4.", "Up to 8 eV, the mean ε₂ of the transitions between bands has local peaks of 65 at 0.6 eV and 3.3 at 6.9 eV. It is already over 1 at 0.3 eV, the lowest energy that is looked at, so no onset is given. A clear window, in which it stays under 1 just above the plasmon, is looked for only where the plasmon lies under 5 eV.", "Between 0.5 and 5 eV, a small sphere of it in water absorbs with its most prominent peak at 4.64 eV, where its cross-section for each volume is 198 μm² per μm³ and ε is −2.8 + 2.3i. The sphere's plasmon needs ε₁ near −3.5 and a small ε₂."]}, "run_times": {"this_property": ["r²SCAN single point with independent-particle optics (4 atoms, 1,024 k-points, 47 bands, k·p interpolation between the k-points): 25 s on 4 vCPUs (Intel Xeon)."]}}